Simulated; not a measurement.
{"formula": "Co3Ti3Te2O16", "space_group": "Cm", "property": "refractive index and optical absorption", "method": {"name": "r²SCAN+U by independent particles, moved to HSE06's gap, without excitons, local fields, phonons or spin–orbit coupling", "program": "dft", "known_error": "We have no test on magnets, and in our tests on 54 other crystals with direct gaps over 1.2 eV, it missed the refractive index measured below the gap by 3% on average."}, "notes": ["The onsets share the error of HSE06's gap. In our tests on 44 magnetic insulators of 3d metals, HSE06 missed the measured gap, mostly an edge of absorption, by 0.7 eV on average, and was usually too wide.", "Coordinates of k are in the reciprocal axes of the conventional cell.", "The remaining notes are on the crystal's structure and ground state.", "In our tests on oxides, the gap in r²SCAN with a U missed measured ones by 0.5 eV on average, and was about as often too wide as too narrow.", "r²SCAN+U can choose the wrong magnetic order, or give one to a crystal that really has none."], "caution": "Some of these results are doubtful; see the notes after them.", "structure": {"cell": {"a": 10.445, "b": 5.867, "c": 9.116, "beta": 91.28}, "sites": [["Co", "2a", 0, 0, 0], ["Co", "4b", 0.0836, 0.2543, 0.5032], ["Ti", "2a", 0.3321, 0, 0.518], ["Ti", "4b", 0.2585, 0.2506, 0.0091], ["Te", "2a", 0.5091, 0, 0.7838], ["Te", "2a", 0.845, 0, 0.2879], ["O", "2a", 0.0074, 0, 0.39], ["O", "2a", 0.1639, 0, 0.5942], ["O", "2a", 0.1782, 0, 0.096], ["O", "2a", 0.3553, 0, 0.9067], ["O", "2a", 0.504, 0, 0.4131], ["O", "2a", 0.6452, 0, 0.6377], ["O", "2a", 0.6983, 0, 0.1471], ["O", "2a", 0.8207, 0, 0.9001], ["O", "4b", 0.0893, 0.2657, 0.8956], ["O", "4b", 0.2702, 0.2636, 0.4033], ["O", "4b", 0.4042, 0.2763, 0.1491], ["O", "4b", 0.4234, 0.2135, 0.6512]], "relaxed_in": "r²SCAN+U (U = 2.3 eV on Co and 1.4 eV on Ti)", "starting_structure": "a calculated one from the Alexandria database"}, "values": {"refractive_index_at_long_wavelengths": 2.22, "electronic_permittivity": 4.95, "refractive_index_at_589_nm": 2.41, "refractive_index_at_589_nm_by_polarisation": {"at 21° from c": 2.17, "at 22° from a": 2.46, "nearly perpendicular to the ac plane": 2.59}, "birefringence_at_long_wavelengths": 0.277, "birefringence_at_589_nm": 0.414, "abbe_number": null, "onset_of_direct_absorption_at_1_per_μm_eV": 1.73, "onset_above_band_gap_eV": 0.05, "onset_of_direct_absorption_at_10_per_μm_eV": 3.18, "direct_absorption_at_589_nm_per_μm": 1.1, "efficiency_of_an_ideal_solar_cell_0.5_μm_thick_by_direct_absorption_percent": 24.2}, "ground_state": {"method": "r²SCAN+U", "program": "dft", "energy_above_hull_meV_per_atom": 124, "magnetic_order": "ferrimagnetic", "kind_of_order_is_decided_in_this_method": false}, "notes_on_the_results": {"notes": ["Every transition is moved up by 1.08 eV, which makes the least direct gap 1.69 eV, as in HSE06. That is also its band gap.", "The transition across r²SCAN+U's least direct gap, at the zone-boundary point k = (0.5, 0.5, 0), is weak: its Kane energy 2|p|²/m is 0.02 eV, as a mean over polarisations. No transition at that point up to 3.0 eV higher has a mean Kane energy of 1 eV.", "Some polarisation reaches 1 per μm at 1.70 eV, and at 1.84 eV all of them do, a spread of 0.14 eV. The first polarisation lies at 13° from c and the last at 17° from a, 81° apart.", "Up to 9 eV, the mean ε₂, smoothed by 0.1 eV, has peaks of 1.2 at 2.4 eV, 5.3 at 6.2 eV and 4.4 at 8.6 eV.", "Light of 589 nm lies above the direct gap, so the index there is the real part of a complex one, which we haven't tested and which can change fast with the wavelength. The mean index doesn't rise from 656 nm to 486, where it is 2.34 and 2.28, so it has no Abbe number.", "Sunlight (AM1.5G) offers 22.8 mA/cm² above the band gap of 1.69 eV, of which a film 500 nm thick on a mirror, with no reflection at its front, absorbs 19.0. With only the radiative loss of a perfect absorber with that gap, a film's efficiency would be 24.2%. That is as uncertain as the absorption near the edge.", "The shift exceeds the gap that it corrects, so the strength of the absorption near the edge is uncertain. Where that absorption is strong, the index is uncertain too, even at long wavelengths. In a magnet one shift for all transitions is crude, and those within an ion's own shell, which colour many such crystals, are missing. If p, d or f levels of Te form a band edge, spin–orbit coupling mixes them, which can brighten a weak or forbidden transition, though not one that parity forbids, and can shrink the spread between polarisations.", "The remaining notes are on the crystal's structure and ground state.", "Started from a learned potential's guess instead, DFT relaxes the crystal into another form, with space group P1 and 11.48 Å³ per atom, which is 6 meV per atom lower, and which the energy above the hull doesn't count.", "The magnetic order is undecided, since most of the net moment is that of Co spins, alone or in chains or layers, on which the other spins' couplings largely cancel, and no order was obtained that differs only in that these alternate."]}, "run_times": {"this_property": ["HSE06 single point with band energies (24 atoms, 32 k-points, bands at 6 k-points, spin-polarised): 2.5 min on 16 vCPUs (AMD EPYC).", "r²SCAN+U single point with independent-particle optics (24 atoms, 128 k-points, 64-point k-mesh for the optics, 203 bands, k·p interpolation between the k-points, spin-polarised): 2.2 min on 16 vCPUs (AMD EPYC).", "r²SCAN+U single point with independent-particle optics (24 atoms, 128 k-points, 1 k-point for the optics, 60 empty bands, spin-polarised): 4.8 min on 16 vCPUs (AMD EPYC).", "Together these used 2.6 vCPU-hours."]}}